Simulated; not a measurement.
{"formula": "MgZn7Se8", "space_group": "F-43m", "property": "a dopant's or impurity's charge states, levels and formation energy", "of": {"defect": "Si on Mg's site"}, "series": ["Guests on Mg's site in MgZn7Se8 (F-43m)", "Si on Mg's site in different crystals"], "results": {"r²SCAN": {"method": {"name": "r²SCAN supercell at one k-point, searched from several starting structures in PBEsol, corrected for its size, and set against HSE06's band edges, with the energies of the states that are stable or nearly so from a larger supercell of 128 atoms", "program": "VASP 6.6.1 for the supercells and the alignment of the band edges, and our DFT code for the host's permittivities, gap in HSE06 and competing phases, with our own scripts for the search, the relaxations and the size correction", "known_error": "As it's run here, against 16 measured levels of s and p elements on a site (12 in Si or Ge), this method was 0.09 eV off on average, or 7% of the gap (34% at worst), where guessing mid-gap is 31% off. That passed our mark. It gave no value for 2 more. The tests of the method as it's run here weren't blind: the calculation, and our rules for which values count, were refined after results on those cases had been seen, though nothing was fitted to them. Formation energies were checked only for 8 interstitial 3d metals in Si, and were 0.43 eV (16%) from measured ones on average, and mostly too low.", "formation_energies": "They are VASP's, all lowered by 0.01 eV, which is our DFT code's difference from it on single points at a charge of +2, each with its own elements. That is because VASP's PAW files here are lighter."}, "values": {"host_band_gap_in_HSE06_eV": 2.5, "stable_charges": null, "transition_levels": [{"charges": "+2/+1", "above_valence_band_eV": null, "below_conduction_band_eV": null}, {"charges": "+1/0", "above_valence_band_eV": null, "below_conduction_band_eV": null}], "formation_energy_with_fermi_level_at_valence_band_top_eV": {"+2": -1.52, "+1": null, "0": 2.17}, "formation_energy_with_fermi_level_in_mid_gap_eV": null, "growth_for_these_energies": {"favours_the_defect": "most", "chemical_potentials_from_elements_at_0_K_eV": {"Si": 0.0, "Mg": -2.1}, "in_equilibrium_with": ["the phases into which the crystal would decompose, in its place", "elemental Si", "solid Mg₂SiSe₄ from the Materials Project", "solid MgSe from the Materials Project"]}, "unpaired_electrons": {"+2": 0, "+1": 1, "0": 0}}, "bader_charges": {"method": "Bader's partition of r²SCAN's density in our DFT code, on VASP's structures and spins, in units of e. They are usually much smaller than formal charges.", "by_the_cell's_charge": {"+2": {"guest": 2.12, "atom_that_it_replaces": 1.64, "nearest_neighbours": [{"element": "Se", "count": 4, "mean_charge": -0.96, "in_the_perfect_crystal": -1.04}]}, "0": {"guest": 0.9, "atom_that_it_replaces": 1.64, "nearest_neighbours": [{"element": "Zn", "count": 3, "mean_charge": 0.84, "in_the_perfect_crystal": 0.84}, {"element": "Se", "count": 3, "mean_charge": -0.87, "in_the_perfect_crystal": -1.04}]}}}, "second_code": {"method": "Our DFT code repeated the stable states in r²SCAN as single points on VASP's structures and spins, with its own PAW files and its own energies of the elements. It then searched each for a lower electronic state, with the spin free and the atoms held. The structures, the band edges, any change in a larger supercell and any hydrogen-like estimate are taken from the first calculation, so those aren't checked. For a localised carrier only the closed shell at its structure was repeated, since its energy is taken from that.", "search_by_charge": {"+2": "It found no state more than 0.05 eV lower.", "0": "It found no state more than 0.05 eV lower."}}}, "HSE06": {"method": {"name": "HSE06 supercell at one k-point, with the atoms relaxed from where r²SCAN left them after a search in PBEsol, and corrected for its size, with r²SCAN's changes of energy in a larger supercell of 128 atoms", "program": "Our DFT code, after the semilocal runs in VASP 6.6.1, with our own scripts for the search, the relaxations and the size correction", "known_error": "As it's run here, against 18 measured levels of s and p elements on a site (13 in Si or Ge), this method was 0.08 eV off on average, or 9% of the gap (36% at worst), and mostly too high, where guessing mid-gap is 32% off. That passed our mark. The tests of the method as it's run here weren't blind: the calculation, and our rules for which values count, were refined after results on those cases had been seen, though nothing was fitted to them."}, "values": {"host_band_gap_eV": 2.5, "stable_charges": [2, 0], "further_charges_may_be_stable": true, "transition_levels": [{"charges": "+2/0", "above_valence_band_eV": 1.88, "below_conduction_band_eV": 0.61}]}}, "DD-RSH-CAM": {"method": {"name": "DD-RSH-CAM supercell at one k-point, with the atoms relaxed from where r²SCAN left them after a search in PBEsol, and corrected for its size, with r²SCAN's changes of energy in a larger supercell of 128 atoms", "program": "Our DFT code, after the semilocal runs in VASP 6.6.1, with our own scripts for the search, the relaxations and the size correction", "known_error": "As it's run here, against 16 measured levels of s and p elements on a site (13 in Si or Ge), this method was 0.10 eV off on average, or 10% of the gap (42% at worst), and mostly too high, where guessing mid-gap is 31% off. That passed our mark. It gave no value for 2 more. The tests of the method as it's run here weren't blind: the calculation, and our rules for which values count, were refined after results on those cases had been seen, though nothing was fitted to them."}, "values": {"host_band_gap_eV": 3.2, "stable_charges": [2, 0], "further_charges_may_be_stable": true, "transition_levels": [{"charges": "+2/0", "above_valence_band_eV": 2.25, "below_conduction_band_eV": 0.95}]}}}, "agreement": "The functionals HSE06 and DD-RSH-CAM agree that this defect can turn positive (a donor level), and that it is stable at a charge of +2 and 0. A level counts here however deep it is, and needn't dope the crystal. Further charges may be stable in each. The defect has no settled list of charges in r²SCAN. The one level that can be compared is (+2/0): HSE06 and DD-RSH-CAM put it 75% and 70% of the way up their gaps, and differ by 5% of the gap. Levels that aren't settled in r²SCAN are left out of this comparison, and may differ more. These results aren't independent: the hybrids start from r²SCAN's structures and spins, or from each other's, and try no other charge, and r²SCAN takes HSE06's band edges.", "formation_energy_from_the_elements_in_mid_gap": {"about": "The guest comes from its element at 0 K, and any atom that it replaces returns to its own, so no compound limits their chemical potentials. The Fermi level is in the middle of HSE06's gap, and each method has its own lowest charge there. The elements have r²SCAN's structures and magnetic orders in each method, but for weak moments and moves worth under 0.05 eV, and any change that r²SCAN found in a larger supercell is added in each. Unless it's noted otherwise, the r²SCAN and rev-vdW-DF2 values are VASP's, shifted by our DFT code's difference from it on single points in r²SCAN. The HSE06 value comes from the same code and supercells as its levels, with no dispersion forces. The rev-vdW-DF2 value comes from single points in VASP on r²SCAN's structures and spins, at each charge within 0.5 eV of the lowest in r²SCAN. HSE06's and rev-vdW-DF2's formation energies haven't been checked against measurements.", "r²SCAN": {"no_value": "It isn't settled in this method."}, "HSE06": {"program": "our DFT code", "charge": 2, "energy_eV": 2.88, "by_charge_with_fermi_level_at_valence_band_top_eV": {"+2": 0.38, "0": 4.15}}, "rev-vdW-DF2": {"no_value": "It isn't settled in this method."}}, "explaining_quantities": {"about": "These are for the first supercell, and the charges that came out stable, except those whose energy is only an estimate. Each functional relaxes from the last one's structure, and stops once it's predicted to gain under 8 meV more (16 in r²SCAN, after its first step), so distances may be a few hundredths of an Å off its own minimum, or still the last one's. One k-point can split bonds that should be equal, by as much as 6% for a soft centre in a narrow gap, and so a splitting of that size doesn't show a real distortion. A guest's move off its site may be false too. Orbitals are Kohn–Sham ones at the supercell's one k-point, which misses the band edges, and count from that functional's own valence-band top with no correction for the cell's charge, so they aren't transition levels. The nearest atoms needn't all be bonded.", "host_band_edges_on_r²SCAN's_structure_with_the_mean_potentials_aligned": {"r²SCAN": {"valence_band_top_eV": 0.0, "conduction_band_bottom_eV": 1.95}, "HSE06": {"valence_band_top_eV": -0.34, "conduction_band_bottom_eV": 2.16}}, "host_static_permittivity_in_r²SCAN_principal_values": [9.2, 9.2, 9.2], "r²SCAN": {"moments_and_shares": "within VASP's atomic spheres", "nearest_atoms_of_the_replaced_atom_Å": {"Se": [2.52, 2.52, 2.52, 2.52]}, "by_charge": {"+2": {"is_settled": false, "nearest_atoms_Å": {"Se": [2.32, 2.33, 2.33, 2.33]}, "guest_off_its_site_Å": 0.01, "largest_move_of_a_host_atom_Å": 0.2, "the_cell's_moment_μB": 0, "highest_filled_orbital": {"eV": -0.2, "percent_on_the_guest": 0}, "lowest_empty_orbital": {"eV": 2.42, "percent_on_the_guest": 21}}, "+1": {"is_settled": false, "nearest_atoms_Å": {"Se": [2.42, 2.47, 2.48, 2.48]}, "guest_off_its_site_Å": 0.13, "largest_move_of_a_host_atom_Å": 0.23, "percent_of_the_trapped_carrier_on_the_guest": 27}, "0": {"is_settled": false, "nearest_atoms_Å": {"Se": [2.43, 2.45, 2.45], "Zn": [2.91, 2.93, 2.94]}, "guest_off_its_site_Å": 1.56, "largest_move_of_a_host_atom_Å": 0.22, "the_cell's_moment_μB": 0, "highest_filled_orbital": {"eV": 0.57, "percent_on_the_guest": 29}, "lowest_empty_orbital": {"eV": 2.77, "percent_on_the_guest": 6}}}}, "HSE06": {"moments_and_shares": "Hirshfeld's and Voronoi's, in our DFT code", "nearest_atoms_of_the_replaced_atom_Å": {"Se": [2.52, 2.52, 2.52, 2.52]}, "by_charge": {"+2": {"nearest_atoms_Å": {"Se": [2.31, 2.31, 2.31, 2.31]}, "guest_off_its_site_Å": 0.0, "largest_move_of_a_host_atom_Å": 0.22, "the_cell's_moment_μB": 0, "highest_filled_orbital": {"eV": -0.24, "percent_on_the_guest": 0}, "lowest_empty_orbital": {"eV": 3.0, "percent_on_the_guest": 15}}, "0": {"nearest_atoms_Å": {"Se": [2.42, 2.43, 2.43], "Zn": [2.91, 2.93, 2.93]}, "guest_off_its_site_Å": 1.56, "largest_move_of_a_host_atom_Å": 0.26, "the_cell's_moment_μB": 0, "highest_filled_orbital": {"eV": 0.7, "percent_on_the_guest": 32}, "lowest_empty_orbital": {"eV": 3.36, "percent_on_the_guest": 6}}}}, "DD-RSH-CAM": {"moments_and_shares": "Hirshfeld's and Voronoi's, in our DFT code", "nearest_atoms_of_the_replaced_atom_Å": {"Se": [2.51, 2.51, 2.51, 2.51]}, "by_charge": {"+2": {"nearest_atoms_Å": {"Se": [2.3, 2.3, 2.3, 2.3]}, "guest_off_its_site_Å": 0.01, "largest_move_of_a_host_atom_Å": 0.22, "the_cell's_moment_μB": 0, "highest_filled_orbital": {"eV": -0.24, "percent_on_the_guest": 0}, "lowest_empty_orbital": {"eV": 3.59, "percent_on_the_guest": 17}}, "0": {"nearest_atoms_Å": {"Se": [2.4, 2.41, 2.41], "Zn": [2.92, 2.93, 2.94]}, "guest_off_its_site_Å": 1.56, "largest_move_of_a_host_atom_Å": 0.27, "the_cell's_moment_μB": 0, "highest_filled_orbital": {"eV": 0.84, "percent_on_the_guest": 34}, "lowest_empty_orbital": {"eV": 4.04, "percent_on_the_guest": 9}}}}}, "structure": {"host": {"relaxed_in": "r²SCAN", "relaxed_by": "our DFT code", "cell": {"a": 11.404}, "sites": [["Mg", "4a", 0, 0, 0], ["Zn", "4b", 0.5, 0.5, 0.5], ["Zn", "24g", 0.0001, 0.25, 0.25], ["Se", "16e", 0.128, 0.128, 0.128], ["Se", "16e", 0.6251, 0.6251, 0.6251]], "starting_structure": "an ordered model of a disordered alloy, made by putting other elements into a structure from the Materials Project or the Crystallography Open Database and relaxing it with the learned potential PET-OMat"}, "defect_in_r²SCAN": {"supercell_vectors_Å": [[0.0, 11.404, 0.0], [-11.404, 0.0, 0.0], [0.0, 0.0, 11.404]], "the_16_nearest_atoms_from_the_guest_by_charge_Å": {"+2, not settled": [["Se", -1.34, -1.34, 1.34], ["Se", -1.34, 1.34, -1.35], ["Se", 1.35, 1.34, 1.34], ["Se", 1.35, -1.34, -1.34], ["Zn", 0.09, 2.87, -2.88], ["Zn", -2.87, -0.09, -2.88], ["Zn", 2.88, 2.87, -0.08], ["Zn", -0.09, 2.87, 2.88], ["Zn", -2.88, 2.87, 0.09], ["Zn", 2.88, 0.07, -2.88], ["Zn", 2.88, -0.09, 2.87], ["Zn", -2.87, -2.88, -0.08], ["Zn", -0.08, -2.88, -2.88], ["Zn", 2.88, -2.88, 0.08], ["Zn", -2.88, 0.08, 2.88], ["Zn", 0.08, -2.88, 2.88]], "+1, not settled": [["Se", -1.4, -1.4, 1.39], ["Se", -1.56, 1.36, -1.36], ["Se", 1.36, 1.37, 1.56], ["Se", 1.36, -1.56, -1.37], ["Zn", 2.78, 2.77, 0.05], ["Zn", -0.05, 2.77, -2.78], ["Zn", 2.78, -0.08, -2.79], ["Zn", 2.8, -0.11, 2.96], ["Zn", -2.96, -0.11, -2.8], ["Zn", 2.8, -2.96, 0.11], ["Zn", -2.96, 2.8, 0.11], ["Zn", -0.12, 2.81, 2.96], ["Zn", -0.11, -2.97, -2.81], ["Zn", -0.01, -2.89, 2.89], ["Zn", -2.9, 0.0, 2.9], ["Zn", -2.9, -2.9, 0.0]], "0, not settled": [["Se", -0.49, -0.48, 2.34], ["Se", 2.34, -0.53, -0.5], ["Se", -0.53, 2.34, -0.5], ["Zn", -1.95, -1.95, 0.9], ["Zn", 0.9, -1.98, -1.97], ["Zn", -1.99, 0.9, -1.97], ["Se", -0.53, -0.53, -3.41], ["Se", -0.52, -3.42, -0.52], ["Se", -3.42, -0.52, -0.52], ["Se", 2.23, 2.23, 2.24], ["Zn", 3.74, 0.95, -1.93], ["Zn", 0.95, 3.74, -1.93], ["Zn", 0.97, -1.94, 3.76], ["Zn", -1.94, 0.98, 3.76], ["Zn", -1.95, 3.77, 0.98], ["Zn", 3.77, -1.95, 0.98]]}}}, "notes": {"on all the methods": ["Charges from +2 to 0 were calculated, in a supercell of 64 atoms whose images lie 11.4 Å apart. There, at one mean-value k-point, away from Γ, VASP relaxed 33 defect structures with PBEsol, and then, with r²SCAN, the best at each charge that the defect held. A relaxation stops, often at its first step in the second functional, once it is predicted to gain under 4 meV more in the first or 8 meV in the second (16 after its first step), and that gain is counted. One that runs out of steps may have up to 50 meV left. The size correction (after Kumagai and Oba) uses a static permittivity of 9.2. Of the structures in PBEsol, 20 began from random distortions, at charges of +2, +1 and 0. Where PBEsol left other forms near the best there, the lowest few were relaxed in r²SCAN too. Last, two in PBEsol began from the best structure of a nearby charge. That stage found no clearly lower state that is counted.", "No run was made at a negative charge, since the search stops where PBEsol shows no level of the defect's own for more electrons, so such a state isn't ruled out.", "Only the nearest neighbours are listed, so longer bonds may be left out.", "Every value leaves out spin–orbit coupling, which in r²SCAN narrows the host's gap by 0.12 eV (6%).", "The host was relaxed with its symmetry kept. On a coarser k-mesh that both codes took, VASP's gap with the supercell's PAW files differs from our DFT code's in HSE06 by −0.019 eV (−0.7%), and in DD-RSH-CAM by −0.023 eV (−0.7%).", "DD-RSH-CAM's share of exact exchange comes from the electronic permittivity in r²SCAN, and wasn't made self-consistent. Fitted to the screening in the random-phase approximation on r²SCAN's bands, its inverse range is 1.22 Å⁻¹.", "The search can still miss a lower structure. In 91 settled defects of a random sample, twelve further random starting structures at each charge that they held lowered the least energy at some Fermi level by over 0.1 eV in 11, in r²SCAN's first supercell. The median of those falls was 0.4 eV (17% of the gap), and the largest 1.9 eV. Counting unstable charges too, 27 of 424 states fell by over 0.1 eV. This record's values include no such further random structures.", "To scale any error here, 0.1 eV is 4% of this crystal's gap in HSE06. The tests and other runs of ours that the methods' notes cite mostly used earlier builds of the programs."], "on r²SCAN": ["Aligned by the mean electrostatic potential, HSE06's valence-band top lies 0.34 eV below r²SCAN's, and its conduction-band bottom 0.20 eV above r²SCAN's, whose gap is 1.95 eV with the supercell's settings. Unless it is said below, a deep level stays put while those edges move, so its depth changes by that edge's shift.", "With r²SCAN, VASP also relaxed the states that are stable or nearly so in a larger supercell, of 128 atoms whose images lie 16.1 Å apart, and corrected them likewise. That changed their energies by +0.12 eV at +2, +0.07 eV at +1, +0.01 eV at +1 with the electron trapped and +0.03 eV at 0. The results include those changes, while the structures and the relaxation that follows a capture are the first cell's. Any other charge takes the change of the nearest one that was repeated without a trapped carrier. Counting from the valence-band top, the first cell alone gave (+2/+1) at 1.83 eV; (+1/0) at 1.94 eV. Not all of that is settled. A still larger cell might move (+2/+1) and the formation energy by up to as much again, either way.", "The charges' crossing (+2/0) lies 1.84 eV above the valence-band top.", "At a charge of +2, it has 4 Se at 2.33 Å, where Mg had 4 Se at 2.53 Å. At a charge of 0, it has 3 Se at 2.44 Å and 3 Zn at 2.91 to 2.94 Å, where Mg had 4 Se at 2.53 Å (of which 1 Se is now 3.87 Å away), and lies 1.6 Å off the site. At a charge of +1 the defect has the localised electron. 27% of its orbital is on one Si, with 55% in all on four Se nearby. The Si's 4 bonds to Se, of 2.33 Å, lengthen by between 0.10 and 0.16 Å.", "These energies put the crystal 8 meV per atom above its competing phases of other formulas, which is within the functional's error, so it is taken as level with them, which narrows the chemical potentials' range or fixes them.", "The following capture's numbers are only for information, and aren't settled, since the energy of one of its two charges isn't. At a charge of +1 the defect can capture a hole from the valence-band top, which frees 1.72 eV. The atoms then move, by 4.0 amu^½ Å in mass-weighted distance, and give 0.76 eV to phonons, so the emission peaks at 0.96 eV. Of that relaxation, 0.13 eV is the correction for the cell's size, mostly for the ions' polarisation beyond it. The motion and its forces are only those within the cell. By the forces that set off that motion, the phonons' mean energy is 22 meV, and so the Huang–Rhys factor is 35. That makes the band 0.30 eV wide at half its height in the cold, and 0.48 eV at 300 K. The two states' parabolas cross 0.31 eV up, which is the classical barrier to capture without light. Any error in HSE06's gap passes into these energies.", "At a charge of +1 the electron is loosely trapped. In our tests such ones came out up to 1.1 eV deeper than in HSE06, so that charge's energy and levels aren't settled. That charge may be the lowest in mid-gap, so the energy there isn't settled.", "These numbers aren't settled, and are only for information. The charges that came out stable are +2, +1 and 0. With the Fermi level at the valence-band top, the formation energy came out at 0.20 eV at a charge of +1. A localised carrier's energy is from an orbital of the distorted cell without it, and moves with its band edge from r²SCAN to HSE06. Counted from the valence-band top, the runs put the level (+2/+1) at 1.72 eV and the level (+1/0) at 1.97 eV. In mid-gap the formation energy came out at 0.98 eV.", "With the Fermi level less than 0.76 eV above the valence-band top its energy is below zero, so it would form until it had pushed the Fermi level back.", "HSE06 often makes so wide a gap too narrow, by a few tenths of an eV or, in the widest, by over 2 eV, so levels may lie further from one edge or both than is given, and one just inside the true gap may be missed. The edges' error also passes into the formation energies of charged states, and of those with a shallow or localised carrier.", "The chemical potentials rest on energies at 0 K in r²SCAN, by our DFT code, of the elements, the host and any competing phases, each relaxed within its symmetry and searched for lower magnetic states in small cells. Those phases were picked from lists of known and predicted crystals by earlier calculations and learned potentials' estimates, so one may have been missed. Unmeasured cells that seem to be only the host with a little of the guest weren't counted."], "on HSE06": ["Our DFT code then relaxed the perfect cell and four of the defect's structures in HSE06, on the same lattice. The perfect cell's atoms hardly moved. The valence-band top and the gap of 2.50 eV are HSE06's by our DFT code for the crystal's own cell, whose atoms were relaxed likewise, but on a k-mesh and with its symmetry kept. That hardly changed the gap.", "At each structure's end our DFT code searched for a lower electronic state, with the net spin free. The atoms were held in that search, so it can miss a state that is lower only once they have moved. For the states that count it found none more than 0.03 eV lower.", "With r²SCAN, VASP also relaxed the states that are stable or nearly so in a larger supercell, of 128 atoms whose images lie 16.1 Å apart, and corrected them likewise. That changed their energies by +0.12 eV at +2, +0.01 eV at +1 and +0.03 eV at 0. HSE06 wasn't run in that cell, and its energies at those charges are given the same changes. A still larger cell might move a level by up to as much again, either way. Any other charge takes the change of the nearest one that was repeated without a trapped carrier. Where its own electron is spread and not trapped, that state takes the change of the one without it.", "As the Fermi level rises through the gap, the defect's charge goes from +2 to 0. (+2/0) lies 1.88 eV above the valence-band top and 0.61 eV below the conduction-band bottom. It takes more than one electron at once, but there the charge +1 lies 0.06 eV higher, so near that a negative U isn't shown. No negative state was found to be stable in the gap.", "Counting from the valence-band top, the study from r²SCAN's energies, in the same gap, has (+2/+1) at 1.72 eV; (+1/0) unsettled at 1.97 eV. That study's energy at a charge of +1 isn't plain r²SCAN's, whose self-interaction tends to spread a carrier. The trapped electron's energy is taken from its orbital, as calculated in the same structure without that carrier. Not all of that study's levels are settled.", "At a charge of +2, it has 4 Se at 2.31 Å, where Mg had 4 Se at 2.53 Å. At a charge of 0, it has 3 Se at 2.43 Å and 3 Zn at 2.93 Å, where Mg had 4 Se at 2.53 Å (of which 1 Se is now 3.83 Å away), and lies 1.6 Å off the site.", "The defect's own relaxation in HSE06 gained 0.02 eV at +2, 0.01 eV at +1 and 0.02 eV at 0. With self-interaction taken out, the study in r²SCAN traps an electron 0.78 eV from the conduction-band bottom, at a charge of +1. Methods can differ by half an eV or more on such a carrier, even on one structure.", "The following capture's numbers are only for information, and aren't settled, since one of its two states isn't counted as stable. At a charge of 0 the defect can capture a hole from the valence-band top, which frees 1.82 eV. The atoms then move, by 8.5 amu^½ Å in mass-weighted distance, and give 1.23 eV to phonons, so the emission peaks at 0.60 eV. Of that relaxation, 0.06 eV is the correction for the cell's size, mostly for the ions' polarisation beyond it. The motion and its forces are only those within the cell. By the forces that set off that motion, the phonons' mean energy is 18 meV, and so the Huang–Rhys factor is 67. That makes the band 0.35 eV wide at half its height in the cold, and 0.61 eV at 300 K. The two states' parabolas cross 0.07 eV up, which is the classical barrier to capture without light. Any error in HSE06's gap passes into these energies. This capture is at the level (+1/0), 1.82 eV above the valence-band top and 0.67 eV below the conduction-band bottom. That isn't among the levels above, since the state at a charge of +1 misses being stable by 0.06 eV where it comes nearest. In that state, with one unpaired electron and 70% of the atoms' spin on one Si and three Se, it has 4 Se at 2.40 to 2.45 Å, where Mg had 4 Se at 2.53 Å.", "HSE06 often makes so wide a gap too narrow, by a few tenths of an eV or, in the widest, by over 2 eV, so levels may lie further from one edge or both than is given, and one just inside the true gap may be missed."], "on DD-RSH-CAM": ["Our DFT code then relaxed the perfect cell and four of the defect's structures in DD-RSH-CAM, on the same lattice. The perfect cell's atoms moved by up to 0.01 Å, which gained 0.02 eV, and the defect's structures were given the same moves beforehand. The valence-band top and the gap of 3.20 eV are DD-RSH-CAM's by our DFT code for the crystal's own cell, whose atoms were relaxed likewise, but on a k-mesh and with its symmetry kept. That hardly changed the gap. DD-RSH-CAM's share of exact exchange falls from 100% at short range to 16% at long range, which is the inverse of the crystal's electronic permittivity, and is half way between at 0.4 Å.", "At each structure's end our DFT code searched for a lower electronic state, with the net spin free. The atoms were held in that search, so it can miss a state that is lower only once they have moved. For the states that count it found none more than 0.03 eV lower.", "With r²SCAN, VASP also relaxed the states that are stable or nearly so in a larger supercell, of 128 atoms whose images lie 16.1 Å apart, and corrected them likewise. That changed their energies by +0.12 eV at +2, +0.01 eV at +1 and +0.03 eV at 0. DD-RSH-CAM wasn't run in that cell, and its energies at those charges are given the same changes. A still larger cell might move a level by up to as much again, either way. Any other charge takes the change of the nearest one that was repeated without a trapped carrier. Where its own electron is spread and not trapped, that state takes the change of the one without it.", "As the Fermi level rises through the gap, the defect's charge goes from +2 to 0. (+2/0) lies 2.25 eV above the valence-band top and 0.95 eV below the conduction-band bottom. It takes more than one electron at once, but there the charge +1 lies 0.07 eV higher, so near that a negative U isn't shown. No negative state was found to be stable in the gap.", "Counting from the valence-band top, the study from r²SCAN's energies, in HSE06's gap of 2.5 eV, has (+2/+1) at 1.72 eV; (+1/0) unsettled at 1.97 eV. That puts (+2/+1) 0.78 eV below HSE06's conduction-band bottom. That study's energy at a charge of +1 isn't plain r²SCAN's, whose self-interaction tends to spread a carrier. The trapped electron's energy is taken from its orbital, as calculated in the same structure without that carrier. Not all of that study's levels are settled.", "At a charge of +2, it has 4 Se at 2.30 Å, where Mg had 4 Se at 2.52 Å. At a charge of 0, it has 3 Se at 2.41 Å and 1 Zn at 2.92 Å, where Mg had 4 Se at 2.52 Å (of which 1 Se is now 3.80 Å away), and lies 1.6 Å off the site.", "The defect's own relaxation in DD-RSH-CAM gained 0.02 eV at +2, 0.01 eV at +1 and 0.02 eV at 0. With self-interaction taken out, the study in r²SCAN traps an electron 0.78 eV from the conduction-band bottom, at a charge of +1. Methods can differ by half an eV or more on such a carrier, even on one structure.", "The following capture's numbers are only for information, and aren't settled, since one of its two states isn't counted as stable. At a charge of 0 the defect can capture a hole from the valence-band top, which frees 2.18 eV. The atoms then move, by 8.5 amu^½ Å in mass-weighted distance, and give 1.26 eV to phonons, so the emission peaks at 0.91 eV. Of that relaxation, 0.06 eV is the correction for the cell's size, mostly for the ions' polarisation beyond it. The motion and its forces are only those within the cell. By the forces that set off that motion, the phonons' mean energy is 20 meV, and so the Huang–Rhys factor is 64. That makes the band 0.37 eV wide at half its height in the cold, and 0.62 eV at 300 K. The two states' parabolas cross 0.17 eV up, which is the classical barrier to capture without light. Any error in DD-RSH-CAM's gap passes into these energies. This capture is at the level (+1/0), 2.18 eV above the valence-band top and 1.03 eV below the conduction-band bottom. That isn't among the levels above, since the state at a charge of +1 misses being stable by 0.07 eV where it comes nearest. In that state, with one unpaired electron and 71% of the atoms' spin on one Si and three Se, it has 4 Se at 2.38 to 2.44 Å, where Mg had 4 Se at 2.52 Å."]}, "run_times": ["HSE06 single point, with a search for lower states, in our DFT code, 2 runs (64 atoms): 235 to 318 s each on 8 vCPUs (AMD EPYC, Intel Xeon).", "HSE06 relaxation, with a search for lower states, in our DFT code, 6 runs (64 atoms): 91 to 2,079 s each on 8 vCPUs (AMD EPYC, Intel Xeon).", "HSE06 band edges of the host in our DFT code (16 atoms): 20 s on 16 vCPUs (AMD EPYC).", "HSE06 relaxation of the host's own cell in our DFT code (16 atoms): 105 s on 8 vCPUs (Intel Xeon).", "HSE06 band edges of the host in our DFT code (16 atoms): 64 s on 8 vCPUs (AMD EPYC).", "DD-RSH-CAM single point, with a search for lower states, in our DFT code, 2 runs (64 atoms): 280 to 504 s each on 8 vCPUs (AMD EPYC, Intel Xeon).", "DD-RSH-CAM relaxation, with a search for lower states, in our DFT code, 6 runs (64 atoms): 210 to 1,130 s each on 8 vCPUs (AMD EPYC, Intel Xeon).", "DD-RSH-CAM band edges of the host in our DFT code (16 atoms): 48 s on 16 vCPUs (AMD EPYC).", "DD-RSH-CAM relaxation of the host's own cell in our DFT code (16 atoms): 224 s on 8 vCPUs (Intel Xeon).", "DD-RSH-CAM band edges of the host in our DFT code (16 atoms): 260 s on 8 vCPUs (Intel Xeon).", "HSE06 single point of a reference in our DFT code, 2 runs (2 atoms): 7 to 17 s each on 8 vCPUs (AMD EPYC).", "r²SCAN single point, with a search for lower states, in our DFT code, 4 runs (64 atoms): 57 to 90 s each on 8 vCPUs (AMD EPYC, Intel Xeon).", "r²SCAN single point of a reference in our DFT code, 2 runs (2 atoms): 3 s each on 8 vCPUs (AMD EPYC)."]}